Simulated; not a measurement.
{"formula": "Sr3P6O6N8", "space_group": "P-3", "property": "point defect", "of": {"defect": "N on O's site"}, "method": {"name": "DD-RSH-CAM supercell at one k-point, with the atoms held where r²SCAN left them after a search in PBEsol, and corrected for its size", "program": "VASP 6.6.1, with our DFT code for the band gap and the permittivities, and pydefect 0.10.1 for the correction"}, "notes": ["Charges from +1 to −1 were calculated, in a supercell of 69 atoms whose images lie 9.5 Å apart. There, at one mean-value k-point, away from Γ, VASP relaxed ten defect structures with PBEsol, and then, with r²SCAN, the best at each charge that the defect held. A relaxation stops, often at its first step in the second functional, once it is predicted to gain under 4 meV more in the first or 8 meV in the second, and that gain is counted. One that runs out of steps may have up to 50 meV left. The size correction (after Kumagai and Oba) uses a static permittivity of 9.9 to 12.9 by axis.", "Each charge's spin was chosen at a k-point that splits degenerate levels, and in PBEsol unless another came close there, so a higher one may be the true one. Only the nearest neighbours are listed, so longer bonds may be left out.", "The remaining notes are on the crystal's structure and ground state.", "The gap in r²SCAN is typically 20 to 30% too narrow, by our tests."], "caution": "Some of these results are doubtful; see the notes after them.", "values": {"host_band_gap_eV": 7.37, "stable_charges": [1, 0, -1], "transition_levels": [{"charges": "+1/0", "above_valence_band_eV": 1.0, "below_conduction_band_eV": 6.37}, {"charges": "0/-1", "above_valence_band_eV": 2.35, "below_conduction_band_eV": 5.02}]}, "structure": {"cell": {"a": 7.312, "c": 6.031}, "sites": [["Sr", "1a", 0, 0, 0], ["Sr", "2d", "1/3", "2/3", 0.1158], ["P", "6g", 0.176, 0.3982, 0.6104], ["O", "6g", 0.0739, 0.3641, 0.8387], ["N", "2d", "1/3", "2/3", 0.58], ["N", "6g", 0.0275, 0.3302, 0.3942]], "relaxed_in": "r²SCAN", "starting_structure": "a measured one from the Crystallography Open Database"}, "ground_state": {"method": "r²SCAN", "program": "our DFT code", "energy_above_hull_meV_per_atom": 0, "magnetic_order": "none"}, "notes_on_the_results": {"notes": ["VASP then ran DD-RSH-CAM on three of the defect's structures and on the perfect cell, with the atoms held. Those are the states that were stable in r²SCAN or might become so, and the hybrid hasn't tested any other charge. The valence-band top is the perfect cell's highest level, moved by r²SCAN's step from its k-point to the true top, and the gap of 7.4 eV is DD-RSH-CAM's by our DFT code. DD-RSH-CAM's share of exact exchange falls from 100% at short range to 29% at long range, which is the inverse of the crystal's electronic permittivity, and is half way between at 0.3 Å.", "As the Fermi level rises through the gap, the defect's charge goes from +1 to 0, then −1. (+1/0) lies 1.00 eV above the valence-band top and 6.37 eV below the conduction-band bottom. (0/−1) lies 2.35 eV above the valence-band top and 5.02 eV below the conduction-band bottom.", "Counting from the valence-band top, the study from r²SCAN's energies, in HSE06's gap of 6.0 eV, has (+1/0) at 0.38 eV; (0/−1) at 1.39 eV. That puts (+1/0) 5.64 eV and (0/−1) 4.63 eV below HSE06's conduction-band bottom.", "At a charge of −1, it has 1 P at 1.54 Å, where O had 1 P at 1.53 Å. At a charge of 0, with one unpaired electron and 81% of the atoms' spin on one N, it has 1 P at 1.61 Å, where O had 1 P at 1.53 Å. At a charge of +1, with two unpaired electrons and 73% of the atoms' spin on one N, it has 1 P at 1.64 Å, where O had 1 P at 1.53 Å.", "At a charge of +1, DD-RSH-CAM leaves a force of 3.3 eV/Å, net of any in the perfect cell, on an atom, so that state might gain up to some tenths of an eV by relaxing.", "In the study in r²SCAN, the last hole at a charge of +1 is bound hardly more deeply, if at all, than one that traps itself in the perfect crystal, which gains 0.29 eV with its self-interaction avoided. So it may belong or pass to the host, and that charge may not be stable. In our tests on nine oxides of Zn, Cd or main-group metals, DD-RSH-CAM's gap was always wider than the measured one, by 0.7 eV on average. So this gap may be too wide, and levels may lie nearer one edge or both than is given."], "on_the_method": {"known_error": "This sort of defect wasn't checked systematically, but donors' levels deeper than 0.1 eV were 0.4 eV from measured ones on average, and anion vacancies' 0.2 eV."}}, "run_times": {"this_property": ["Our DFT code, r²SCAN DFPT permittivity and Born charges with their ground state (23 atoms, 4×4×4 k-mesh, further k-points of its own for the field's response): 27 s on 16 vCPUs (AMD EPYC).", "Our DFT code, RPA@r²SCAN dielectric matrix at one q-point with its ground state (23 atoms, 3 k-points, 1,165 empty bands, 150 eV screening cutoff): 29 s on 16 vCPUs (AMD EPYC).", "Our DFT code, DD-RSH-CAM single point (23 atoms, 3×3×3 k-mesh): 40 s on 16 vCPUs (AMD EPYC).", "Our DFT code, DD-RSH-CAM's screened stand-in single point with band energies (23 atoms, 3×3×3 k-mesh, bands at 2 k-points): 73 s on 16 vCPUs (AMD EPYC).", "Our DFT code, r²SCAN single point (23 atoms, 4×4×4 k-mesh): 12 s on 4 vCPUs (AMD EPYC).", "Our DFT code, HSE06 single point with band energies (23 atoms, 3×3×3 k-mesh, bands at 2 k-points): 49 s on 16 vCPUs (AMD EPYC).", "Our DFT code, r²SCAN single point with band energies (23 atoms, 80 k-points, bands at 4 k-points): 10 s on 4 vCPUs (AMD EPYC).", "Our DFT code, r²SCAN DFPT Γ-point phonons, permittivity and Born charges with their ground state (23 atoms, 4×4×4 k-mesh, further k-points of its own for the field's response): 53 s on 16 vCPUs (AMD EPYC).", "pydefect, finite-size charge corrections, 11 runs: 2 to 3 s each on 4 vCPUs (AMD EPYC), summing to 26 s.", "Its runs, timed or not, include those on the perfect crystal, and the semilocal search for the defect's structures."]}}